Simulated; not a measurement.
{"molecule": "V(O)Et3", "what": "How triethyloxovanadium ionises, takes up an electron and breaks into ions, in the gas", "formula": "C6H15OV", "ligands": {"Et": "ethyl"}, "about": "Each species is calculated as one molecule in vacuum, in its lowest form found. Molecules are chosen to fill series, and some have never been made.", "series": ["The ions of V(O)X3, in the gas", "Ions by the loss of O from V(O)X3, in the gas", "Ions by the loss of X from V(O)X3, in the gas"], "method": {"program": "PySCF 2.15.1, with density fitting. Our own code converges most of its orbitals, by direct minimisation, moves the atoms, and does some of its sums in a faster order.", "structures": "Relaxed in ωB97X-D3(BJ) and def2-TZVP (def2-SVP on C and H past 12 atoms), with core potentials beyond Kr, and with diffuse s and p functions for an anion. Differences of its forces gave the harmonic vibrations. Hirshfeld's charges and spins rest on spherical, spin-restricted Hartree–Fock atoms in their ground configurations, with fractional fillings.", "search": "A neutral's shapes, conformers and spins were searched with the learned potential OrbMol-v2, and then with DFT. Each ion was relaxed in its likely spins, first in def2-SVP, from the neutral's structure, from forms that the potential proposed and, with up to 8 atoms, from stretched and bent ones. It's the lowest form that any start reached, even if its bonds changed. Other isomers weren't searched for, and may lie lower.", "energies": "Differences of single points on those structures, with all electrons and scalar relativity (X2C), in x2c-TZVPPall with diffuse s, p and d functions (on H, x2c-TZVPall with a diffuse s). Each electronic state is the lowest found in ωB97X-D3(BJ), and the other methods start from it. Open shells are unrestricted, and so is a singlet where that was found to lower it. The main method is ωB97M-V, whose VV10 term is added after convergence, and B2GP-PLYP is a double hybrid. Each species has the spin that is lowest in ωB97M-V, unless all three other functionals put another lower. PBE0, and r²SCAN more so, tend to spread a hole or an extra electron too widely, which makes such ions too stable. An anion counts only if it holds its electron, in ωB97M-V and at its own structure, since the energy of one that doesn't depends on the basis.", "shared_terms": "Every method's value includes the same spin–orbit shift, from two-component X2C with Boettger's screening, in a split-valence basis, with 30% exact and 70% non-collinear Slater exchange, whose spin part is scaled where a transition metal's spin would otherwise change. In tests that scaling itself lowered a state by up to 0.14 eV (2% of an ionisation energy), and which states had it isn't recorded. The shift can also miss much of a degenerate level's lowering, which matters most in small radicals of heavy metals. Adiabatic values and thresholds are for 0 K, with the same unscaled zero-point energies. Vertical ones have none. An affinity is positive where the anion lies below the neutral.", "neutrals_whose_search_was_refined_in_PBE0-D3(BJ)_in_dft": ["V(O)Et3", "VEt3", "V(O)Et2", "C2H5"]}, "checks_against_measurements": ["On 24 measured vertical ionisation energies of transition metals' compounds (d⁰ and d¹⁰ halides and oxides, metallocenes and two carbonyls), ωB97M-V is off by a mean of 0.22 eV (2.3%), which passes the limit of 5% that was set beforehand, as do its trends. It had no case like this one, so this counts as unchecked.", "On 23 measured adiabatic ionisation energies of transition metals' compounds (small oxides, carbonyls, Cp compounds and three monofluorides), ωB97M-V is off by a mean of 0.22 eV (2.9%), which passes the limit of 5% that was set beforehand, as do its trends. It had no case like this one, so this counts as unchecked.", "On 36 measured adiabatic electron affinities of transition metals' compounds (mostly oxides and carbonyls, with only two halides), ωB97M-V is off by a mean of 0.20 eV (9.8%), which passes the limit of 12% that was set beforehand, as do its trends. It had no case like this one, so this counts as unchecked.", "On 14 measured vertical detachment energies (two thirds of them of metal halides' closed-shell anions), ωB97M-V is off by a mean of 0.13 eV (2.7%), but that is too few to judge. It gave no value for 1 more. Its mean signed error is -2.0%, and its largest is 0.22 eV. Its differences between related molecules are 17% off, and 5 of the 5 that are clearly not zero have the right sign. The other methods' mean errors are PBE0-D3(BJ) 11.1% on 14, r²SCAN-D4 15.0% on 14, B2GP-PLYP-D3(BJ) 5.4% on 14, CCSD(T) 1.2% on 14.", "On 16 measured thresholds of dissociative ionisation (of halomethanes, three hydrides and three carbonyls), ωB97M-V is off by a mean of 0.25 eV (2.1%), which passes the limit of 3% that was set beforehand, as do its trends. It had no case like this one, so this counts as unchecked.", "Vertical affinities and the other thresholds have no check of their own."], "check_of_the_search": "120 of these molecules, of up to 25 atoms, were drawn at random and calculated again from other starts, with twice the search. Of 63 main-group ones, 59 kept their ionisation energies and adiabatic affinity within 0.05 eV (about 0.5% of an ionisation energy), and in 1 a value changed by over 0.2 eV or only one search found the ion. Of 57 with a transition metal, 54 kept their ionisation energies and adiabatic affinity within 0.05 eV (about 0.5% of an ionisation energy), and in none a value changed by over 0.2 eV or only one search found the ion.", "check_in_a_second_code": "Psi4 1.11 repeated ωB97M-V's single points for 56 small molecules drawn at random, from its own first guess and with no search for the electronic state. Of 99 adiabatic ionisation energies and affinities, 88 agree within 0.02 eV (about 0.2% of an ionisation energy, or 1% of an affinity), and 9 differ by over 0.1 eV. In 8 of those Psi4's total energies are the higher, as they would be if it stopped in a higher state. The median difference is 0.3 meV. ", "doubts": ["Some of these results are doubtful; see the notes after them."], "ionisation": {"vertical_ionisation_energy": {"eV": {"ωB97M-V": 9.35, "PBE0-D3(BJ)": 9.06, "r²SCAN-D4": 8.87, "B2GP-PLYP-D3(BJ)": 9.54}, "agreement": "They agree on its sign, and span 0.67 eV (7% of ωB97M-V's).", "of_which_eV": {"spin–orbit": 0.0}}, "adiabatic_ionisation_energy": {"the_ion_is": "rearranged", "eV": {"ωB97M-V": 6.22, "PBE0-D3(BJ)": 6.26, "r²SCAN-D4": 6.61, "B2GP-PLYP-D3(BJ)": 6.62}, "agreement": "They agree on its sign, and span 0.40 eV (6% of ωB97M-V's).", "of_which_eV": {"zero-point": 0.18, "spin–orbit": 0.0}}, "the_ion's_relaxation_from_the_neutral's_structure_in_ωB97M-V_eV": -3.31, "the_orbital_that_is_emptied_in_ωB97M-V": {"percent_on": {"C 2p": 56, "V 3d": 24, "H 1s": 12}, "rms_radius_Å": 1.5, "without_that_electron_it_is_a": "doublet"}, "notes": ["V(O)Et3⁺ has 2 new V–C contacts at a bonding distance (2.33, 2.38 Å), 2 new V–H contacts at a bonding distance (1.92, 2.05 Å) and 1 new C–C contact at a bonding distance (1.54 Å).", "A spectrum is unlikely to show the adiabatic value, since that form is so unlike the neutral, and a barrier may lie between them."]}, "attachment": {"vertical_electron_affinity": {"eV": {"ωB97M-V": 0.92, "PBE0-D3(BJ)": 0.77, "r²SCAN-D4": 0.45, "B2GP-PLYP-D3(BJ)": 0.27}, "agreement": "They agree on its sign, and span 0.65 eV (71% of ωB97M-V's).", "of_which_eV": {"spin–orbit": 0.0}}, "adiabatic_electron_affinity": {"eV": {"ωB97M-V": 1.59, "PBE0-D3(BJ)": 1.41, "r²SCAN-D4": 1.11, "B2GP-PLYP-D3(BJ)": 0.99}, "agreement": "They agree on its sign, and span 0.60 eV (38% of ωB97M-V's).", "of_which_eV": {"zero-point": 0.08, "spin–orbit": 0.0}}, "anion's_vertical_detachment_energy": {"eV": {"ωB97M-V": 2.02, "PBE0-D3(BJ)": 1.85, "r²SCAN-D4": 1.5, "B2GP-PLYP-D3(BJ)": 1.32}, "agreement": "They agree on its sign, and span 0.70 eV (35% of ωB97M-V's).", "of_which_eV": {"spin–orbit": 0.0}}, "the_ion's_relaxation_from_the_neutral's_structure_in_ωB97M-V_eV": -0.58, "the_extra_electron's_orbital_in_the_relaxed_anion_in_ωB97M-V": {"percent_on": {"V 3d": 85, "C 2p": 5}, "rms_radius_Å": 1.2, "without_that_electron_it_is_a": "singlet"}}, "breaking": {"a_threshold_is": "The least energy that an electron has to bring, for two parts at rest in their lowest forms. An ion can appear later than that, since no barrier or rate of breaking is calculated, and attachment happens only at the molecule's resonances, which aren't calculated either. A negative threshold means that the step gives out energy. To break a bond into neutrals or an ion pair, an electron usually has to excite the molecule first, which can take several eV more than the energy given. Only the breaks that are listed were calculated, and another, such as one within a ligand or the loss of H2 or HX, may need less.", "breaks": [{"parts": [{"species": "VEt3", "name": "triethylvanadium", "spins": {"VEt3": "triplet", "VEt3⁺": "doublet", "VEt3⁻": "quartet"}, "in_ωB97M-V_eV": {"adiabatic ionisation energy, to VEt3⁺ (rearranged)": 6.35, "adiabatic electron affinity, to VEt3⁻ (rearranged)": 0.86}, "notes": ["VEt3 has 2 further V–H contacts at a bonding distance (2.01, 2.02 Å).", "VEt3⁺ has 1 new V–C contact at a bonding distance (2.33 Å) and 1 new V–H contact at a bonding distance (1.92 Å).", "In the search's def2-SVP, the lowest form with the neutral's bonds is a quartet 1.2 eV higher, which may not be a minimum.", "VEt3⁻ has 2 stretched or broken V–H bonds (3.26, 3.27 Å)."]}, {"species": "O", "name": "oxygen atom", "spins": {"O": "triplet", "O⁺": "quartet", "O⁻": "doublet"}, "in_ωB97M-V_eV": {"adiabatic ionisation energy": 13.79, "adiabatic electron affinity": 1.47}}], "thresholds": [{"bond dissociation energy at 0 K": "V(O)Et3 → VEt3 + O", "eV": {"ωB97M-V": 6.21, "PBE0-D3(BJ)": 6.25, "r²SCAN-D4": 6.95, "B2GP-PLYP-D3(BJ)": 7.3}, "agreement": "They agree on its sign, and span 1.09 eV (18% of ωB97M-V's).", "of_which_eV": {"zero-point": -0.17, "spin–orbit": 0.0}}, {"dissociative ionisation": "e⁻ + V(O)Et3 → VEt3⁺ (rearranged) + O + 2 e⁻", "eV": {"ωB97M-V": 12.57, "PBE0-D3(BJ)": 12.48, "r²SCAN-D4": 12.99, "B2GP-PLYP-D3(BJ)": 13.41}, "agreement": "They agree on its sign, and span 0.93 eV (7% of ωB97M-V's).", "of_which_eV": {"zero-point": -0.11, "spin–orbit": 0.0}, "dissociation_energy_of_V(O)Et3⁺_into_these_in_ωB97M-V_eV": 6.34}, {"dissociative ionisation": "e⁻ + V(O)Et3 → VEt3 + O⁺ + 2 e⁻", "eV": {"ωB97M-V": 20.0, "PBE0-D3(BJ)": 20.08, "r²SCAN-D4": 20.64, "B2GP-PLYP-D3(BJ)": 20.95}, "agreement": "They agree on its sign, and span 0.95 eV (5% of ωB97M-V's).", "of_which_eV": {"zero-point": -0.17, "spin–orbit": 0.0}, "dissociation_energy_of_V(O)Et3⁺_into_these_in_ωB97M-V_eV": 13.78}, {"dissociative attachment": "e⁻ + V(O)Et3 → VEt3⁻ (rearranged) + O", "eV": {"ωB97M-V": 5.35, "PBE0-D3(BJ)": 5.45, "r²SCAN-D4": 6.26, "B2GP-PLYP-D3(BJ)": 6.52}, "agreement": "They agree on its sign, and span 1.17 eV (22% of ωB97M-V's).", "of_which_eV": {"zero-point": -0.25, "spin–orbit": 0.0}, "dissociation_energy_of_V(O)Et3⁻_into_these_in_ωB97M-V_eV": 6.94}, {"dissociative attachment": "e⁻ + V(O)Et3 → VEt3 + O⁻", "eV": {"ωB97M-V": 4.74, "PBE0-D3(BJ)": 4.89, "r²SCAN-D4": 5.46, "B2GP-PLYP-D3(BJ)": 5.92}, "agreement": "They agree on its sign, and span 1.18 eV (25% of ωB97M-V's).", "of_which_eV": {"zero-point": -0.17, "spin–orbit": 0.0}, "dissociation_energy_of_V(O)Et3⁻_into_these_in_ωB97M-V_eV": 6.33}, {"ion pair": "e⁻ + V(O)Et3 → VEt3⁺ (rearranged) + O⁻ + e⁻", "eV": {"ωB97M-V": 11.1, "PBE0-D3(BJ)": 11.11, "r²SCAN-D4": 11.5, "B2GP-PLYP-D3(BJ)": 12.04}, "agreement": "They agree on its sign, and span 0.94 eV (8% of ωB97M-V's).", "of_which_eV": {"zero-point": -0.11, "spin–orbit": 0.0}}]}, {"parts": [{"species": "V(O)Et2", "name": "diethyloxovanadium", "spins": {"V(O)Et2": "doublet", "V(O)Et2⁺": "singlet", "V(O)Et2⁻": "triplet"}, "in_ωB97M-V_eV": {"adiabatic ionisation energy": 7.12, "adiabatic electron affinity, to V(O)Et2⁻ (rearranged)": 1.25}, "notes": ["V(O)Et2 has 2 further V–C contacts at a bonding distance (2.35 Å) and 2 further V–H contacts at a bonding distance (1.93 Å).", "V(O)Et2⁻ has 2 stretched or broken V–H bonds (3.24, 3.35 Å).", "In the search's def2-SVP, the lowest form with the neutral's bonds is a singlet 1.0 eV higher, which may not be a minimum."]}, {"species": "C2H5", "name": "ethyl radical", "spins": {"C2H5": "doublet", "C2H5⁺": "singlet", "C2H5⁻": "singlet"}, "in_ωB97M-V_eV": {"adiabatic ionisation energy": 7.99, "adiabatic electron affinity": -0.24}}], "thresholds": [{"bond dissociation energy at 0 K": "V(O)Et3 → V(O)Et2 + C2H5", "eV": {"ωB97M-V": 1.93, "PBE0-D3(BJ)": 1.93, "r²SCAN-D4": 2.08, "B2GP-PLYP-D3(BJ)": 2.38}, "agreement": "They agree on its sign, and span 0.45 eV (23% of ωB97M-V's).", "of_which_eV": {"zero-point": -0.15, "spin–orbit": 0.0}}, {"dissociative ionisation": "e⁻ + V(O)Et3 → V(O)Et2⁺ + C2H5 + 2 e⁻", "eV": {"ωB97M-V": 9.05, "PBE0-D3(BJ)": 8.96, "r²SCAN-D4": 8.88, "B2GP-PLYP-D3(BJ)": 8.94}, "agreement": "They agree on its sign, and span 0.17 eV (2% of ωB97M-V's).", "of_which_eV": {"zero-point": -0.12, "spin–orbit": 0.0}, "dissociation_energy_of_V(O)Et3⁺_into_these_in_ωB97M-V_eV": 2.82}, {"dissociative ionisation": "e⁻ + V(O)Et3 → V(O)Et2 + C2H5⁺ + 2 e⁻", "eV": {"ωB97M-V": 9.92, "PBE0-D3(BJ)": 10.1, "r²SCAN-D4": 10.37, "B2GP-PLYP-D3(BJ)": 10.47}, "agreement": "They agree on its sign, and span 0.55 eV (6% of ωB97M-V's).", "of_which_eV": {"zero-point": -0.11, "spin–orbit": 0.0}, "dissociation_energy_of_V(O)Et3⁺_into_these_in_ωB97M-V_eV": 3.7}, {"dissociative attachment": "e⁻ + V(O)Et3 → V(O)Et2⁻ (rearranged) + C2H5", "eV": {"ωB97M-V": 0.68, "PBE0-D3(BJ)": 0.79, "r²SCAN-D4": 1.19, "B2GP-PLYP-D3(BJ)": 1.49}, "agreement": "They agree on its sign, and span 0.81 eV (119% of ωB97M-V's).", "of_which_eV": {"zero-point": -0.23, "spin–orbit": 0.0}, "dissociation_energy_of_V(O)Et3⁻_into_these_in_ωB97M-V_eV": 2.27}, {"dissociative attachment": "e⁻ + V(O)Et3 → V(O)Et2 + C2H5⁻", "eV": {"ωB97M-V": 2.17, "PBE0-D3(BJ)": 2.32, "r²SCAN-D4": 2.52, "B2GP-PLYP-D3(BJ)": 2.72}, "agreement": "They agree on its sign, and span 0.55 eV (25% of ωB97M-V's).", "of_which_eV": {"zero-point": -0.19, "spin–orbit": 0.0}, "dissociation_energy_of_V(O)Et3⁻_into_these_in_ωB97M-V_eV": 3.76}, {"ion pair": "e⁻ + V(O)Et3 → V(O)Et2⁻ (rearranged) + C2H5⁺ + e⁻", "eV": {"ωB97M-V": 8.67, "PBE0-D3(BJ)": 8.96, "r²SCAN-D4": 9.47, "B2GP-PLYP-D3(BJ)": 9.58}, "agreement": "They agree on its sign, and span 0.91 eV (10% of ωB97M-V's).", "of_which_eV": {"zero-point": -0.19, "spin–orbit": 0.0}}]}], "notes": ["In ωB97M-V the lowest dissociative ionisation here is e⁻ + V(O)Et3 → V(O)Et2⁺ + C2H5 + 2 e⁻, at 9.05 eV. It's the lowest in the other methods too.", "In ωB97M-V the lowest dissociative attachment here is e⁻ + V(O)Et3 → V(O)Et2⁻ (rearranged) + C2H5, at 0.68 eV. It's the lowest in the other methods too.", "Of the thresholds given, the lowest whose ion keeps its own bonds is e⁻ + V(O)Et3 → V(O)Et2 + C2H5⁻, at 2.17 eV."]}, "structures": [{"species": "V(O)Et3", "spin": "singlet", "in_ωB97X-D3(BJ)": {"parts": [{"part": "V", "count": 1, "Hirshfeld_charge_e": 0.49}, {"part": "O", "count": 1, "distances_Å": {"V–O": 1.555}, "Hirshfeld_charge_e": -0.32}, {"part": "Et", "count": 3, "distances_Å": {"V–C": 2.001}, "Hirshfeld_charge_e": -0.06}], "angles_degrees": {"C–V–C": [110, 112], "C–V–O": [107, 108]}, "zero_point_energy_eV": 5.35, "atoms_Å": "V 0.000 0.000 0.000; O 1.514 0.134 0.331; C 0.048 -2.567 1.602; C -0.765 -1.312 1.302; H 0.229 -3.156 0.688; H -0.463 -3.231 2.321; H 1.031 -2.305 2.022; H -0.918 -0.691 2.207; H -1.770 -1.548 0.897; C -1.569 -0.631 -2.405; C -0.138 -0.720 -1.871; H -2.295 -1.114 -1.728; H -1.673 -1.127 -3.385; H -1.891 0.415 -2.538; H 0.199 -1.769 -1.766; H 0.590 -0.214 -2.527; C -2.345 1.672 0.462; C -0.849 1.810 0.164; H -2.846 0.970 -0.227; H -2.521 1.305 1.486; H -2.873 2.636 0.367; H -0.328 2.451 0.892; H -0.669 2.241 -0.841"}}, {"species": "V(O)Et3⁺", "spin": "doublet", "⟨S²⟩_in_ωB97M-V": 0.77, "starts_relaxed": {"by the learned potential": 32, "by DFT": 4}, "in_ωB97X-D3(BJ)": {"parts": [{"part": "V", "count": 1, "Hirshfeld_charge_e": 0.47, "Hirshfeld_spin": 1.03}, {"part": "O", "count": 1, "distances_Å": {"V–O": 1.541}, "Hirshfeld_charge_e": -0.25, "Hirshfeld_spin": -0.09}, {"part": "Et", "count": 1, "distances_Å": {"V–C": 2.002}, "Hirshfeld_charge_e": 0.18, "Hirshfeld_spin": 0.0}, {"part": "Et", "count": 1, "distances_Å": {"V–C": 2.466}, "Hirshfeld_charge_e": 0.28, "Hirshfeld_spin": 0.03}, {"part": "Et", "count": 1, "distances_Å": {"V–C": 2.869}, "Hirshfeld_charge_e": 0.32, "Hirshfeld_spin": 0.03}], "angles_degrees": {"C–V–C": [32, 129, 134], "C–V–O": [108, 113, 118]}, "zero_point_energy_eV": 5.53, "atoms_Å": "V 0.000 0.000 0.000; O 0.868 0.476 1.181; C 0.260 -2.320 0.027; C -0.972 -1.653 0.575; H 0.089 -3.006 -0.814; H 0.897 -2.788 0.789; H 1.007 -1.567 -0.447; H -1.099 -1.728 1.661; H -1.906 -1.880 0.044; C -0.321 -0.115 -2.684; C 0.185 1.229 -2.131; H -0.933 -0.729 -1.988; H 0.504 -0.745 -3.045; H -0.999 0.077 -3.527; H 1.018 1.121 -1.377; H 0.753 1.725 -2.930; C -1.648 1.670 -0.374; C -0.924 2.172 -1.631; H -1.039 1.776 0.554; H -2.535 2.271 -0.132; H -2.072 0.645 -0.472; H -0.496 3.164 -1.423; H -1.655 2.303 -2.444"}}, {"species": "V(O)Et3⁻", "spin": "doublet", "⟨S²⟩_in_ωB97M-V": 0.76, "starts_relaxed": {"by the learned potential": 32, "by DFT": 3}, "in_ωB97X-D3(BJ)": {"parts": [{"part": "V", "count": 1, "Hirshfeld_charge_e": 0.36, "Hirshfeld_spin": 0.98}, {"part": "O", "count": 1, "distances_Å": {"V–O": 1.601}, "Hirshfeld_charge_e": -0.45, "Hirshfeld_spin": -0.05}, {"part": "Et", "count": 1, "distances_Å": {"V–C": 2.084}, "Hirshfeld_charge_e": -0.29, "Hirshfeld_spin": 0.03}, {"part": "Et", "count": 2, "distances_Å": {"V–C": 2.115}, "Hirshfeld_charge_e": -0.31, "Hirshfeld_spin": 0.02}], "angles_degrees": {"C–V–C": [101, 102, 113], "C–V–O": [105, 116, 117]}, "zero_point_energy_eV": 5.269, "atoms_Å": "V 0.000 0.000 0.000; O 1.496 -0.002 0.570; C -0.503 -2.743 1.250; C -1.036 -1.309 1.248; H -0.474 -3.158 0.227; H -1.099 -3.448 1.868; H 0.534 -2.771 1.628; H -1.069 -0.905 2.279; H -2.080 -1.285 0.871; C -1.729 -1.367 -2.175; C -0.292 -0.918 -1.883; H -2.055 -2.146 -1.465; H -1.877 -1.779 -3.196; H -2.445 -0.531 -2.068; H 0.404 -1.774 -1.972; H 0.037 -0.185 -2.653; C -2.615 1.646 0.483; C -1.112 1.787 0.214; H -3.110 1.021 -0.283; H -2.798 1.146 1.450; H -3.164 2.611 0.508; H -0.639 2.402 1.004; H -0.950 2.348 -0.734"}}], "notes_on_the_results": {"doubts": ["In the reference determinant of B2GP-PLYP-D3(BJ), VEt3⁺ is a mixture of spins (⟨S²⟩ is 0.96, against 0.75 for a pure doublet), which makes B2GP-PLYP-D3(BJ) less sure.", "In the reference determinant of B2GP-PLYP-D3(BJ), V(O)Et3⁺ at the neutral's structure is a mixture of spins (⟨S²⟩ is 1.08, against 0.75 for a pure doublet), which makes B2GP-PLYP-D3(BJ) less sure."]}, "run_times": ["ωB97X-D3(BJ) relaxations of a neutral species, with its vibrations, and its single points in four functionals and with spin–orbit coupling, and its ions at that structure, its Hartree–Fock orbitals and its dipole in small fields, in PySCF, 3 runs (16 to 23 atoms): 990 to 2,085 s each on 8 vCPUs (AMD EPYC, Intel Xeon).", "search over the ions' shapes, conformers and spins, with the learned potential OrbMol-v2, 4 runs (7 to 23 atoms): 40 to 208 s each on 4 vCPUs (AMD EPYC).", "ωB97X-D3(BJ) relaxations of a cation, with its vibrations, and its single points in four functionals and with spin–orbit coupling, in PySCF, 3 runs (16 to 23 atoms): 611 to 2,527 s each on 8 vCPUs (AMD EPYC).", "ωB97X-D3(BJ) relaxations of an anion, with its vibrations, and its single points in four functionals and with spin–orbit coupling, in PySCF, 3 runs (16 to 23 atoms): 1,206 to 2,795 s each on 8 vCPUs (AMD EPYC, Intel Xeon).", "ωB97X-D3(BJ) relaxations of a neutral species, with its vibrations, and its single points in four functionals and with spin–orbit coupling, and its ions at that structure, its Hartree–Fock orbitals and its dipole in small fields, in PySCF, 2 runs (1 to 7 atoms): 36 to 108 s each on 4 vCPUs (AMD EPYC).", "ωB97X-D3(BJ) relaxations of a cation, with its vibrations, and its single points in four functionals and with spin–orbit coupling, in PySCF, 2 runs (1 to 7 atoms): 7 to 83 s each on 4 vCPUs (AMD EPYC).", "ωB97X-D3(BJ) relaxations of an anion, with its vibrations, and its single points in four functionals and with spin–orbit coupling, in PySCF, 2 runs (1 to 7 atoms): 10 to 101 s each on 4 vCPUs (AMD EPYC, Intel Xeon)."]}